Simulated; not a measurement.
{"formula": "MgHgSe2", "space_group": "P3m1", "property": "point defect", "of": {"defect": "Hg on Mg's site"}, "method": {"name": "r²SCAN+rVV10 supercell at one k-point, searched from several starting structures in PBEsol, corrected for its size, and set against HSE06's band edges", "program": "VASP 6.6.1, with our DFT code for the band edges and the permittivity, and pydefect 0.10.1 for the correction"}, "notes": ["Charges from +2 to −2 were calculated, in a supercell of 48 atoms whose images lie 11.0 Å apart. There, at one mean-value k-point, away from Γ, VASP relaxed 17 defect structures with PBEsol, and then, with r²SCAN+rVV10, the best at each charge that the defect held. A relaxation stops, often at its first step in the second functional, once it is predicted to gain under 4 meV more in the first or 8 meV in the second, and that gain is counted. One that runs out of steps may have up to 50 meV left. The size correction (after Kumagai and Oba) uses a static permittivity of 10.8 to 13.1 by axis.", "An electron that might trap itself beside it wasn't sought. Only the nearest neighbours are listed, so longer bonds may be left out.", "The remaining notes are on the crystal's structure and ground state.", "Without spin–orbit coupling, a narrow gap in r²SCAN+rVV10 of a compound of Sb, Te, Hg or Tl can be too wide as well as too narrow."], "caution": "Some of these results are doubtful; see the notes after them.", "values": {"host_band_gap_eV": 1.15, "stable_charges": [0], "transition_levels": [], "formation_energy_with_fermi_level_at_valence_band_top_eV": {"0": 0.05}, "formation_energy_with_fermi_level_in_mid_gap_eV": 0.05, "growth_for_these_energies": {"favours_the_defect": "most", "chemical_potentials_from_elements_at_0_K_eV": {"Hg": 0.0, "Mg": -2.44}, "in_equilibrium_with": ["the phases into which the crystal would decompose, in its place", "solid HgSe from the Materials Project", "solid MgSe from the Materials Project"]}}, "structure": {"cell": {"a": 4.279, "c": 6.94}, "sites": [["Mg", "1a", 0, 0, 0], ["Hg", "1b", "1/3", "2/3", 0.4892], ["Se", "1a", 0, 0, 0.6283], ["Se", "1b", "1/3", "2/3", 0.106]], "relaxed_in": "r²SCAN+rVV10", "starting_structure": "a calculated one from the Open Quantum Materials Database"}, "ground_state": {"method": "r²SCAN+rVV10", "program": "our DFT code", "energy_above_hull_meV_per_atom": 38, "magnetic_order": "none"}, "notes_on_the_results": {"notes": ["Aligned by the mean electrostatic potential, HSE06's valence-band top lies 0.27 eV below r²SCAN+rVV10's, and its conduction-band bottom 0.22 eV above r²SCAN+rVV10's, whose gap is 0.66 eV with the supercell's settings. These values leave out spin–orbit coupling, which narrows the ground state's gap by 0.09 eV. Unless it is said below, a deep level stays put while those edges move, so its depth changes by that edge's shift.", "The defect is neutral at every Fermi level, with no level in the gap.", "At a charge of 0, it has 4 Se at 2.68 Å, where Mg had 4 Se at 2.58 Å.", "These energies put the crystal 38 meV per atom above its competing phases of other formulas, so it is taken as level with them, which narrows the chemical potentials' range or fixes them.", "With the Fermi level at the valence-band top, the formation energy is 1.57 eV at a charge of +2. By these runs that charge is never stable, and in a larger cell the defect may not keep it.", "Another form of this crystal is 3 meV per atom lower, so this one may be unstable to a distortion that this supercell can't hold."], "on_the_method": {"known_error": "This sort of defect wasn't checked systematically, but donors' levels deeper than 0.1 eV were 0.4 eV from measured ones on average, and anion vacancies' 0.6 eV; formation energies were 0.5 eV off for Schottky and Frenkel pairs, nearly all in halides, and a like calculation of neutral oxygen vacancies was 0.8 eV off."}}, "run_times": {"this_property": ["Our DFT code, r²SCAN single point, 2 runs (4 atoms): 5 s (108 k-points) and 10 s (450 k-points) on 4 vCPUs (AMD EPYC).", "Our DFT code, r²SCAN single point with band energies, 2 runs (4 atoms, 243 k-points): 5 s (bands at 4 k-points) and 13 s (bands at 173 k-points) on 4 vCPUs (AMD EPYC).", "Our DFT code, HSE06 single point (4 atoms, 196 k-points): 22 s on 16 vCPUs (AMD EPYC).", "Our DFT code, r²SCAN single point with band energies (4 atoms, 240 k-points, bands at 4 k-points): 7 s on 4 vCPUs (AMD EPYC).", "Our DFT code, r²SCAN DFPT Γ-point phonons, permittivity and Born charges with their ground state (4 atoms, 450 k-points, further k-points of its own for the field's response): 26 s on 16 vCPUs (AMD EPYC).", "pydefect, finite-size charge corrections, 14 runs: 2 s each on 4 vCPUs (AMD EPYC), summing to 28 s.", "Its runs, timed or not, include those on the perfect crystal, and any on an element, but not those behind its hull of competing phases."]}}